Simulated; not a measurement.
{"formula": "Ba2SiTe5", "space_group": "Cm", "property": "Bader charges", "method": {"name": "r²SCAN+rVV10, with Bader's analysis of the density", "program": "our DFT code", "known_error": "In our tests on over 100 crystals, our DFT code's and VASP's mean charges of an element differed by 0.01 e in the median, and by about 0.3 e at most, in perchlorates, where our DFT code's match a calculation with all the electrons."}, "notes": ["Sites are numbered by element in the order of the structure's list, and are given only where an element's atoms differ by 0.05 e or more.", "A Bader charge is not an oxidation state: in a salt it's usually smaller, and in an alloy it also counts how the atoms share the space.", "Our own script averages the atoms' charges, and gives any maximum of the density on a bond between two like atoms of a non-metal or metalloid to those atoms.", "The values leave out spin–orbit coupling."], "caution": "The crystal's structure or ground state is in some doubt; see the notes after the results.", "values": {"mean_charges_e": {"Ba": 1.42, "Si": 0.78, "Te": -0.73}, "charges_of_unlike_sites_e": {"Te1": -0.89, "Te2": -0.67, "Te3": -0.38, "Te4": -0.85}, "mean_basin_volumes_Å3": {"Ba": 29.8, "Si": 16.3, "Te": 46.1}}, "structure": {"cell": {"a": 9.238, "b": 11.226, "c": 6.722, "beta": 117.87}, "sites": [["Ba", "4b", 0, 0.2452, 0], ["Si", "2a", 0.4113, 0, 0.2884], ["Te", "2a", 0.2232, 0, 0.8744], ["Te", "2a", 0.7337, 0, 0.9772], ["Te", "2a", 0.7239, 0, 0.3816], ["Te", "4b", 0.3859, 0.1977, 0.4349]], "relaxed_in": "r²SCAN+rVV10", "starting_structure": "a calculated one from the Alexandria database"}, "ground_state": {"method": "r²SCAN+rVV10", "program": "our DFT code", "energy_above_hull_meV_per_atom": 79, "magnetic_order": "none"}, "notes_on_the_results": {"notes": ["The remaining notes are on the crystal's structure and ground state.", "The crystal's relaxation moved far from the starting structure.", "The crystal lies 79 meV per atom above another structure of this formula, one built by analogy with a form of Ba₂SnTe₅, in space group Pnma.", "In r²SCAN+rVV10, a gap as narrow as this crystal's is often half the real one, or less."]}, "run_times": {"this_property": ["Our DFT code, r²SCAN+rVV10 single point with Bader charges (8 atoms, 144 k-points): 53 s on 4 vCPUs (AMD EPYC)."]}}